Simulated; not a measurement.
{"formula": "Hf2Co2Si", "space_group": "Cmmm", "property": "Bader charges", "method": {"name": "r²SCAN, with Bader's analysis of the density", "program": "our DFT code", "known_error": "In our tests on over 100 crystals, our DFT code's and VASP's mean charges of an element differed by 0.01 e in the median, and by about 0.3 e at most, in perchlorates, where our DFT code's match a calculation with all the electrons."}, "notes": ["A Bader charge is not an oxidation state: in a salt it's usually smaller, and in an alloy it also counts how the atoms share the space.", "Our own script averages the atoms' charges, and gives any maximum of the density on a bond between two like atoms of a non-metal or metalloid to those atoms.", "Electrons between the atoms, as in an electride, count as an atom's unless the density has a maximum there.", "The values leave out spin–orbit coupling.", "The remaining notes are on the crystal's structure and ground state.", "r²SCAN puts the magnetic metals Cr, Fe and Co too low in energy beside many of their compounds, so one that has been made can seem unstable, most of all where that element is among its competing phases.", "r²SCAN can give a metal moments that are too large, or that the real one lacks, and can choose the wrong order."], "structure": {"cell": {"a": 3.987, "b": 12.352, "c": 3.162}, "sites": [["Hf", "4i", 0, 0.1384, 0], ["Co", "4j", 0, 0.3173, 0.5], ["Si", "2c", 0.5, 0, 0.5]], "relaxed_in": "r²SCAN", "starting_structure": "a guess, made by putting other elements into a structure that a learned potential had relaxed, and scaling its cell"}, "values": {"mean_charges_e": {"Hf": 1.47, "Co": -1.15, "Si": -0.63}, "mean_basin_volumes_Å3": {"Hf": 14.1, "Co": 15.1, "Si": 19.6}}, "ground_state": {"method": "r²SCAN", "program": "our DFT code", "energy_above_hull_meV_per_atom": 261, "magnetic_order": "antiferromagnetic"}, "run_times": {"this_property": ["Our DFT code, r²SCAN single point with Bader charges (10 atoms, 576 k-points, spin-polarised): 39 s on 16 vCPUs (AMD EPYC)."]}}